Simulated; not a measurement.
{"formula": "Cs5ReO6", "space_group": "C2/m", "property": "refractive index and optical absorption", "method": {"name": "r²SCAN by independent particles, moved to HSE06's gap, without excitons, local fields, phonons or spin–orbit coupling", "program": "dft", "known_error": "In our tests on 54 crystals with direct gaps over 1.2 eV, it missed the refractive index measured below the gap by 3% on average, while Abbe numbers were about a quarter too high, and absorption near the edge was often only half the measured."}, "notes": ["If p, d or f levels of Re form a band edge, spin–orbit coupling mixes them, which can brighten a weak or forbidden transition, though not one that parity forbids.", "The onsets share the error of HSE06's gap. In our tests on 25 oxides of early transition metals to which it gave 2 to 4 eV, HSE06 missed the measured gap, mostly an edge of absorption, by 0.4 eV on average, and was usually too wide.", "The remaining notes are on the crystal's structure and ground state.", "The gap in r²SCAN is typically 20 to 30% too narrow, by our tests."], "values": {"refractive_index_at_long_wavelengths": 1.99, "electronic_permittivity": 3.96, "refractive_index_at_589_nm": 2.07, "refractive_index_at_589_nm_by_polarisation": {"at 7° from a": 2.05, "along b": 2.06, "nearly perpendicular to the ab plane": 2.09}, "birefringence_at_long_wavelengths": 0.033, "birefringence_at_589_nm": 0.041, "abbe_number": 16, "onset_of_direct_absorption_at_1_per_μm_eV": 3.92, "onset_above_band_gap_eV": 0.31, "onset_of_direct_absorption_at_10_per_μm_eV": 4.1, "direct_absorption_at_589_nm_per_μm": 0, "efficiency_of_an_ideal_solar_cell_0.5_μm_thick_by_direct_absorption_percent": 0.1}, "structure": {"cell": {"a": 6.94, "b": 12.063, "c": 6.686, "beta": 109.79}, "sites": [["Cs", "2a", 0, 0, 0], ["Cs", "4g", 0, 0.3375, 0], ["Cs", "4h", 0, 0.1675, 0.5], ["Re", "2d", 0, 0.5, 0.5], ["O", "4i", 0.3358, 0, 0.6783], ["O", "8j", 0.1696, 0.3891, 0.6737]], "relaxed_in": "r²SCAN", "starting_structure": "a calculated one, made by putting other elements into a structure from the Materials Project or the Crystallography Open Database and relaxing it with the learned potential PET-OMat"}, "ground_state": {"method": "r²SCAN", "program": "dft", "energy_above_hull_meV_per_atom": 0, "magnetic_order": "none"}, "notes_on_the_results": {"notes": ["Every transition is moved up by 0.89 eV, which makes the least direct gap 3.64 eV, as in HSE06. The band gap in HSE06 is 3.61 eV, and without phonons nothing is absorbed between the two.", "The transition across r²SCAN's least direct gap, at Γ, is forbidden or nearly so: its Kane energy 2|p|²/m is under 0.01 eV. The first transition at that point whose mean Kane energy is 1 eV or more lies 0.78 eV higher.", "The polarisations' onsets lie close together: their spread, from where one reaches 1 per μm to where all do, is 0.02 eV.", "Up to 11 eV, the mean ε₂, smoothed by 0.1 eV, has peaks of 9.4 at 4.7 eV, 2.5 at 6.2 eV and 2.5 at 8.5 eV."]}, "run_times": {"this_property": ["HSE06 single point with band energies (12 atoms, 36 k-points, bands at 4 k-points): 24 s on 16 vCPUs (Intel Xeon).", "r²SCAN single point with independent-particle optics (12 atoms, 80 k-points, 103 bands, k·p interpolation between the k-points): 79 s on 4 vCPUs (Intel Xeon).", "r²SCAN single point with independent-particle optics (12 atoms, 80 k-points, 1 k-point for the optics, 29 empty bands): 28 s on 4 vCPUs (Intel Xeon).", "Together these used 14 vCPU-minutes."]}}